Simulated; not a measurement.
{"fragment": "H2", "formula": "H2", "covered_by": "I*, 10 in the cell, or 6.8 a nm²", "face": "θ-CuAl₂(001)", "about": "Part of a network of reactions for the thermal atomic layer deposition of CuAl2 on itself. The slab was cut from the crystal at rev-vdW-DF2's lattice (a = 6.044, c = 4.870 Å), and is 7.1 Å thick, with its lowest 55% of atoms held and Al outermost. In rev-vdW-DF2 it had the lowest surface energy of 29 endings of 9 low-index faces that aren't polar, each in its smallest cell, at chemical potentials midway between those of the film's equilibria with its two neighbouring solids. In rev-vdW-DF2's tests of this slab with Cl, CO and an adatom, a finer k-mesh than the energies' moved an energy of adsorption by up to 0.07 eV (5.8%), a wider cell (where the site was the same) by 0.02 eV (1.8%), and more held layers by 0.10 eV (8.0%), where the percentages are of those energies' mean size. The film is taken to be this form of the crystal, though it may grow in another, or be amorphous.", "method": "Plane-wave PAW DFT in our DFT code. rev-vdW-DF2 made the structures and vibrations, from starts that learned potentials proposed, and r²SCAN+rVV10, optB88-vdW and RPBE are single points on those structures. optB88-vdW is close kin to rev-vdW-DF2, so their agreement shows little. RPBE has no dispersion, so it binds large fragments too weakly, to the slab and to each other. A star marks what is adsorbed. Energies are electronic, with no zero-point energy unless they say so. PET-MAD ran with D3 dispersion. The slab is Al64Cu24, with its lowest 48 atoms held, in a cell of 1.46 nm² by 25 Å, with a dipole correction. Its k-mesh is 3×3 for structures and 3×3 for energies, which are extrapolated from a Gaussian smearing of 0.2 eV. Each energy had a search for lower electronic states. rev-vdW-DF2's also tested for a magnet, and the other methods have spin only where it found one. In a bond or a structure the slab's atoms are marked (s) and the layer's (l), and z is from the slab's highest atom under the layer alone. Atoms count as bonded within 1.22 times the sum of their covalent radii plus 0.1 Å, and hollows of different stacking aren't told apart. Wavenumbers are with the slab held still, so by the reduced mass the stretch of a bond to one of its atoms is too low, by up to about half where that atom is much the lighter. The layer is held still too, so the stretch of a heavy atom's bond to one of its light atoms can be several times too low. The layer's copies are spectators, and whatever the equation names is added to them. Every structure has that same count, which stay whole on the slab but are arranged anew, and its energy is taken against the layer alone, as its own search arranged it, which needn't be the lowest way. What is added can squeeze the spectators into the rest of a small cell, which can cost more than on a wide face at this coverage. Only a metal atom that is added, bare or in a complex, may bond to spectators, and not if one of its ligands is their like. Any other bond to one counts as another species, and so as another step. Whether such a layer would form, or last at a process's temperature, isn't tested here.", "the_layer_alone_in_rev-vdW-DF2": {"copies_by_their_bonds": {"I to 1 Al": 5, "I to 2 Al": 3, "I to 3 Al": 2}}, "known_errors": ["Against 9 binding energies of H, O and small molecules on Ru, Rh and Ir, derived from measurements, the mean absolute error was 0.33 eV (29% of the mean size) in rev-vdW-DF2, 0.49 (43%) in r²SCAN+rVV10, 0.33 (29%) in optB88-vdW and 0.29 (25%) in RPBE. In rev-vdW-DF2, all of them were too strong. RPBE's error is mostly that of NH₃ and two alkanes, which it binds too weakly or not at all. In rev-vdW-DF2, 7 differences between them of over 0.2 eV (0.61 on average) were 25% off, and 100% had the right sign. So rev-vdW-DF2 missed our pass mark (0.2 eV and 25%, with differences under 50% off and 85% right in sign). Trends between faces are barely tested. No measured case had a halogen, a precursor or a large ligand, or was on Mo or a compound.", "That check is of clean faces. Among spectators only two values were checked, water's binding among O on Ru and CO's barrier to burning among O on Rh (with 0.44 of a layer, against the measured 0.5), and the mean absolute error was 0.18 eV (20% of the mean size) in rev-vdW-DF2, 0.33 (37%) in r²SCAN+rVV10, 0.18 (21%) in optB88-vdW and 0.27 (30%) in RPBE. These are too few for a pass.", "A lower arrangement may exist. A fragment that is no step's reactant has seldom had such a start.", "Of 161 random states and tops on covered faces, a search twice as long from another seed found one lower by over 0.1 eV for 29 (18%), by 1.12 eV at most, and only a higher one for 25. It found one for 1 of the 2 that had none.", "In 14 random cases with no spin in the narrower cells, VASP's r²SCAN+rVV10 gave the saddles' heights over their two ends within 0.008 eV of this program's on average (1.0% of their mean size), and 0.04 eV at worst."], "search": "The learned potential PET-MAD relaxed 112 starts, and then 96 changes to the lowest. The starts brought the free molecule down onto the layer or into a hole in it, or took its poses from the clean face, so a lower form may lie behind a barrier. Some were set aside, as it left the surface (2 starts); a spectator rose out of contact with the slab (1 start). Another learned potential relaxed the lowest again. DFT relaxed 5 of the proposed structures.", "reaction": "H2(g) → H2*", "its_energy_eV": {"covered": {"rev-vdW-DF2": -0.06, "r²SCAN+rVV10": -0.05, "optB88-vdW": -0.07, "RPBE": 0.01, "range": "0.08 eV, of values near zero (0.02 eV without RPBE)", "signs": "too near zero to tell"}, "clean": {"rev-vdW-DF2": -0.05, "r²SCAN+rVV10": -0.05, "optB88-vdW": -0.06, "RPBE": 0.01}}, "rise_from_the_clean_face_eV": {"rev-vdW-DF2": 0.0, "r²SCAN+rVV10": 0.0, "optB88-vdW": -0.01, "RPBE": 0.0, "range": "0.01 eV, of values near zero (0.01 eV without RPBE)", "signs": "too near zero to tell"}, "in_rev-vdW-DF2": {"bonded": "it lies clear of the slab", "bonded_on_the_clean_face": "no bond to the slab", "bonds_to_the_slab_Å": "none, and the nearest contact is 5.28 Å", "own_bonds_Å": {"H1–H2": 0.75}, "bader_charge_e": -0.01, "bader_charges_e": {"H1": -0.0, "H2": -0.0}, "work_function_eV": {"the_layer_alone": 4.96, "with_it": 4.96}, "wavenumbers_cm-1": "71 102 118 132 145 4278", "to_the_nearest_spectators_Å": ["H2–I(l) 3.63", "H2–I(l) 3.73", "H2–I(l) 3.85"], "structure_Å": "H1 0.00 0.00 4.95; H2 0.66 -0.29 4.73; I(l) 3.42 -1.08 2.50; I(l) 1.32 1.71 1.65; I(l) -1.19 -1.82 1.73"}, "run_times": ["a search for a fragment's layers with the learned potential PET-MAD (104 atoms): 2,103 s on 16 vCPUs (AMD EPYC).", "anneals by molecular dynamics, and relaxations with a learned potential, and not DFT (98 atoms): 121 s on one shared H100.", "relaxations with a learned potential, and not DFT, 2 runs (98 to 100 atoms): 1 to 2 s each on one shared H100.", "rev-vdW-DF2 relaxation of a slab in our DFT code, 9 runs (98 to 100 atoms): 152 to 1,022 s each on 16 vCPUs (AMD EPYC, Intel Xeon).", "rev-vdW-DF2 single point on a slab in our DFT code, with a search for lower electronic states, 6 runs (98 to 100 atoms): 34 to 349 s each on 16 vCPUs (AMD EPYC, Intel Xeon).", "a search for a fragment's poses with the learned potential PET-MAD (90 atoms): 139 s on 16 vCPUs (AMD EPYC).", "a search for a fragment's poses among spectators with the learned potential PET-MAD (100 atoms): 1,370 s on 16 vCPUs (Intel Xeon).", "r²SCAN+rVV10 single point on a slab in our DFT code, with a search for lower electronic states, 4 runs (98 to 100 atoms): 135 to 204 s each on 16 vCPUs (AMD EPYC).", "optB88-vdW single point on a slab in our DFT code, with a search for lower electronic states, 4 runs (98 to 100 atoms): 39 to 175 s each on 16 vCPUs (AMD EPYC, Intel Xeon).", "RPBE single point on a slab in our DFT code, with a search for lower electronic states, 4 runs (98 to 100 atoms): 32 to 130 s each on 16 vCPUs (AMD EPYC, Intel Xeon).", "rev-vdW-DF2 force constants of an adsorbate by finite differences in our DFT code (100 atoms): 448 s on 16 vCPUs (AMD EPYC).", "rev-vdW-DF2 relaxation with a molecule's height held in our DFT code, with the learned potential PET-MAD choosing the steps, 2 runs (100 atoms): 96 to 189 s each on 16 vCPUs (AMD EPYC, Intel Xeon)."]}